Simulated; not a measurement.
{"formula": "SrRuB", "space_group": "P4/nmm", "property": "one free layer's structure and bands, and the energy to peel it off the crystal", "method": {"name": "r²SCAN+rVV10", "program": "dft", "known_error": "In our tests its exfoliation energies lay within the wide scatter of measurements for three crystals and 35% under the one measurement for a fourth, and of gapless layers only graphene has been compared, whose work function it put 0.3 eV too low."}, "notes": ["The layer's values leave out spin–orbit coupling.", "The layer was relaxed with about 14 Å of vacuum between its images, keeping its symmetry, and wasn't tested for distortions or unstable vibrations. Its cell is converged to about 0.3% by its stress, with any steps made between relaxations in fixed cells.", "The space group and the ground state are the bulk crystal's, as are the sizes of the errors in the later notes, though their warnings about the method hold for the layer too."], "caution": "Some of these results are doubtful; see the notes after them.", "structure": {"free_layer": {"layer_group_in_its_standard_setting": "p4/nmm", "cell": {"a": 4.052, "b": 4.052, "gamma": 90.0}, "columns": ["element", "x", "y", "height_Å"], "atoms": [["Sr", 0.5, 0.5, -2.372], ["Sr", 0.0, 0.0, 2.372], ["Ru", 0.0, 0.5, 0.0], ["Ru", 0.5, 0.0, 0.0], ["B", 0.0, 0.0, -0.595], ["B", 0.5, 0.5, 0.595]], "relaxed_in": "r²SCAN+rVV10"}, "bulk_crystal": {"origin_choice": 2, "cell": {"a": 4.028, "c": 8.702}, "sites": [["Sr", "2c", 0.25, 0.25, 0.2819], ["Ru", "2a", 0.75, 0.25, 0], ["B", "2c", 0.25, 0.25, 0.9313]], "relaxed_in": "r²SCAN+rVV10", "starting_structure": "a calculated one, made by putting other elements into a structure from the Materials Project or the Crystallography Open Database and relaxing it with the learned potential PET-OMat"}}, "values": {"exfoliation_energy_meV_per_Å2": 60.7, "exfoliation_energy_meV_per_atom": 164, "layer_band_gap_eV": 0.0, "layer_states_at_fermi_level_per_eV_per_atom": 0.66, "layer_work_function_eV": 3.29, "layer_magnetic_order": "none", "layer_thickness_between_outermost_nuclei_Å": 4.74, "layer_strain_when_freed_percent": 0.6, "layer_spacing_in_the_crystal_Å": 8.7, "shortest_contact_between_layers_Å": 4.75}, "ground_state": {"method": "r²SCAN+rVV10", "program": "dft", "energy_above_hull_meV_per_atom": 4, "magnetic_order": "none"}, "notes_on_the_results": {"notes": ["Those differ slightly, which adds to the error of any difference between the runs, and can by itself fail a check.", "The shortest contact between the crystal's layers is Sr–Sr, which may be partly a chemical bond, unlike those in the van der Waals crystals of our tests."]}, "run_times": {"this_property": ["r²SCAN+rVV10 single point (6 atoms, 1,568 k-points): 22 s on 4 vCPUs (AMD EPYC).", "r²SCAN+rVV10 single point (6 atoms, 1,568 k-points): 16 s on 16 vCPUs (AMD EPYC).", "r²SCAN+rVV10 single point, 4 runs (6 atoms, 196 k-points, cell with vacuum): from 17 s to 1.7 min (spin-polarised) on 4 vCPUs (AMD EPYC), summing to 3.9 min.", "r²SCAN+rVV10 relaxation in a fixed cell, 3 runs (6 atoms, 196 k-points, cell with vacuum, 4 steps): 17 to 25 s each on 16 vCPUs (AMD EPYC), summing to 65 s.", "r²SCAN+rVV10 single point with band energies (6 atoms, 196 k-points, bands at 96 k-points, cell with vacuum): 12 s on 16 vCPUs (AMD EPYC).", "Together these used 42 vCPU-minutes."]}}